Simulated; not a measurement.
{"formula": "CoCO3", "space_group": "R-3c", "property": "relaxed structure and ground state", "method": {"name": "HSEsol", "program": "dft", "in_general": "The crystal is relaxed with density functional theory in a plane-wave PAW code, using HSEsol, a hybrid of PBEsol with a quarter of exact exchange at short range, with spin. DFT starts from a learned potential's guess (PET-MAD or PET-OMat) where that lies near the starting structure, and from the starting structure too where the guess goes far. A few collinear magnetic orders are tried wherever a moment survives, and the relaxation keeps the starting symmetry unless such an order lowers it. All this is at 0 K, for perfectly ordered crystals, without zero-point energy, spin–orbit coupling, a Hubbard U or long-range dispersion forces. Here r²SCAN relaxes each crystal first and searches its magnetic orders. HSEsol then relaxes it again on a coarser k-mesh, and its energy is corrected to the usual mesh by the change that r²SCAN shows between the two. In HSE06, where we tested it, that leaves an error of about 2 meV per atom in an insulator, and up to 20 in a metal. Where both functionals give a crystal no moments and a gap of over 0.15 eV, and r²SCAN shows that the coarser mesh displaces its structure, that is corrected in the same way.", "caveats": ["The hcp Co that was compared keeps the crystal's symmetry. In our tests in HSE06, a state of its d orbitals with lower symmetry lay up to 0.11 eV per atom below that, though still above fcc Co.", "HSEsol keeps HSE06's screening length, which HSE06's authors chose partly by its agreement with 13 solids' measured band gaps, and this crystal may have been among them."]}, "notes": ["The hcp Co that was compared keeps the crystal's symmetry. In our tests in HSE06, a state of its d orbitals with lower symmetry lay up to 0.11 eV per atom below that, though still above fcc Co."], "structure": {"cell": {"a": 4.618, "c": 14.702}, "sites": [["Co", "6b", 0, 0, 0], ["C", "6a", 0, 0, 0.25], ["O", "18e", 0.2762, 0, 0.25]], "relaxed_in": "HSEsol", "starting_structure": "a measured one from the Crystallography Open Database", "before_relaxation": {"space_group": "R-3c", "cell": {"a": 4.662, "c": 14.963}, "sites": [["Co", "6b", 0, 0, 0], ["C", "6a", 0, 0, 0.25], ["O", "18e", 0.2766, 0, 0.25]]}}, "values": {"volume_Å3_per_atom": 9.05, "density_g_per_cm3": 4.37, "formation_energy_eV_per_atom": -1.571, "band_gap_eV": 4.14, "least_direct_gap_eV": 4.49, "magnetic_order": "antiferromagnetic", "net_spin_moment_μB_per_formula_unit": 0.0, "largest_atomic_spin_moment_μB": 2.63}, "measured": ["Measured at an unlisted temperature: a = 4.662 Å and c = 14.963 Å (Pertlik, Acta Crystallographica C, 1986; COD 9007713). The relaxed volume is 3.6% smaller. In the measured cell, the relaxed fractional coordinates put every atom within 0.01 Å of its measured place."], "notes_on_the_results": {"notes": ["Relaxed CoCO₃: space group R-3c, 10 atoms in the primitive cell, 9.05 Å³ per atom, 4.37 g/cm³", "Neighbours: Co has 6 O at 2.08 Å [CoO₆ octahedron]. C has 3 O at 1.28 Å. O has 1 C at 1.28 Å and 2 Co at 2.08 Å. The shortest Co–Co distance is 3.62 Å.", "Formation energy: −1.571 eV per atom, from ferromagnetic fcc Co (space group Fm-3m; HSEsol puts this form 172 meV per atom lower than hcp Co), graphite (space group P6_3/mmc) and O₂ molecules.", "Magnetism: antiferromagnetic, with no net moment. Spins are opposed in all of the Co–Co pairs at 3.62 Å and in none at 4.62 Å. The spins form alternating (001) layers, 2.5 Å apart. The moments within atomic spheres, whose radii are about 0.4 of each atom's shortest bond and so grow with it, are Co ±2.63 μB. r²SCAN searched the magnetic orders from seven collinear starts, and its best with opposed spins was then relaxed in HSEsol, as were parallel spins. In HSEsol it lies 5.5 meV per Co below them. In r²SCAN itself, the best order with opposed spins lies 10.4 meV per Co below parallel spins.", "r²SCAN had relaxed the crystal to 9.25 Å³ per atom.", "Band gap (HSEsol): 4.14 eV, indirect, from the zone-boundary point k = (0, 0.5, 1) to the zone-boundary point k = (0, 0, 1.5). The least direct gap is 4.49 eV, at the zone-boundary point k = (0, 0.5, 1). On this structure r²SCAN's gap is 1.51 eV, and its least direct gap is 1.72 eV. Here k is in the reciprocal axes of the conventional cell."]}, "run_times": {"this_calculation": ["r²SCAN single point, 16 runs: from 4 s (10 atoms, 98 k-points, spin-polarised, light settings) to 15 s (10 atoms, 448 k-points, spin-polarised) on 4 vCPUs (AMD EPYC), summing to 2.4 min.", "r²SCAN relaxation (10 atoms, 108 k-points, spin-polarised, 6 steps): 8 s on 4 vCPUs (AMD EPYC).", "HSEsol single point, 4 runs (10 atoms, 4×4×4 k-mesh, spin-polarised): 24 to 33 s each on 16 vCPUs (AMD EPYC), summing to 1.9 min.", "PBEsol+U single point, 4 runs (10 atoms, 25 k-points, spin-polarised): 4 s each on 4 vCPUs (AMD EPYC), summing to 16 s.", "PBEsol+U search for the lowest filling of the orbitals, 2 runs (10 atoms, 25 k-points, spin-polarised, light settings): 5 to 7 s each on 4 vCPUs (AMD EPYC).", "HSEsol relaxation, 2 runs (10 atoms, 4×4×4 k-mesh, spin-polarised, 4 steps): 70 s to 1.7 min each on 16 vCPUs.", "r²SCAN single point with band energies, 2 runs (10 atoms, 448 k-points, spin-polarised): 5 s (bands at 71 k-points) and 6 s (bands at 139 k-points) on 16 vCPUs (AMD EPYC).", "HSEsol single point with band energies (10 atoms, 108 k-points, bands at 1 k-point, spin-polarised): 34 s on 16 vCPUs (AMD EPYC).", "Together these used 1.7 vCPU-hours."]}}